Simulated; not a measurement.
{"formula": "Ag2VI3O11", "space_group": "Pbca", "property": "a calculation that gave no result", "of": "relaxed structure and ground state", "method": {"name": "vdW-DF3-opt2", "program": "VASP 6.6.1", "in_general": "The crystal is relaxed with density functional theory in VASP, a plane-wave PAW code, using vdW-DF3-opt2, a nonlocal van der Waals functional, with spin. DFT starts from a learned potential's guess (PET-MAD or PET-OMat) where that lies near the starting structure, and from the starting structure too where the guess goes far. A few collinear magnetic orders are tried wherever a moment survives, and the relaxation keeps the starting symmetry unless such an order lowers it. All this is at 0 K, for perfectly ordered crystals, without zero-point energy, spin–orbit coupling or a Hubbard U. VASP gives the energies, forces and stresses, and our own optimiser moves the atoms and the cell, with the stress corrected for the finite cutoff."}, "notes": ["Its times may leave out other runs that it had begun."], "structure": {"relaxed_in": null, "starting_structure": "a measured one from the Crystallography Open Database", "before_relaxation": {"space_group": "Pbca", "cell": {"a": 7.172, "b": 35.245, "c": 7.776}, "sites": [["Ag", "8c", 0.0529, 0.0834, 0.2249], ["Ag", "8c", 0.0536, 0.2385, 0.7829], ["V", "8c", 0.0485, 0.5805, 0.7778], ["I", "8c", 0.1777, 0.6847, 0.0531], ["I", "8c", 0.1871, 0.6484, 0.5332], ["I", "8c", 0.2482, 0.0076, 0.0165], ["O", "8c", 0.0179, 0.1196, 0.8801], ["O", "8c", 0.0458, 0.6867, 0.4612], ["O", "8c", 0.0545, 0.5301, 0.9022], ["O", "8c", 0.0561, 0.0369, 0.9447], ["O", "8c", 0.0747, 0.1869, 0.4173], ["O", "8c", 0.0835, 0.6055, 0.947], ["O", "8c", 0.1813, 0.6896, 0.8229], ["O", "8c", 0.202, 0.6213, 0.3351], ["O", "8c", 0.2211, 0.5312, 0.2225], ["O", "8c", 0.2207, 0.7336, 0.1053], ["O", "8c", 0.2348, 0.0738, 0.6925]]}}, "notes_on_the_results": {"notes": ["It was stopped before it finished."]}, "run_times": {"this_calculation": ["The learned potential PET-OMat, first guess at the structure, which DFT may not use (136 atoms): 37 s on 4 vCPUs (AMD EPYC).", "VASP, vdW-DF3-opt2 single point, 2 runs (136 atoms, 9 k-points, spin-polarised, light settings): 96 min to 1.9 h each on 32 vCPUs (AMD EPYC).", "The learned potential PET-OMat, finite-difference Hessian to precondition DFT's relaxation, 2 runs (136 atoms): 29 to 52 s each on 4 vCPUs.", "VASP, vdW-DF3-opt2 relaxation, unfinished, 2 runs (136 atoms): 10 h (12 k-points) and 10 h (4 k-points) on 32 vCPUs (AMD EPYC).", "Together these used 752 vCPU-hours."]}}